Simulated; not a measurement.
{"material": "amorphous SiO₂/largely crystalline HfO₂ with an oxide layer of 75% Ce and 25% Ta", "family": "dipole layers between amorphous silica and largely crystalline hafnia", "design": {"dopant": "Ce", "codopant": "Ta", "share": 25}, "added_cations_1e14_per_cm2": {"Ce": 5.44, "Ta": 1.81}, "method": "Learned potentials made this structure. NEP89 quenched the two films, and PET-MAD relaxed them, and then, with every mass set to 25 u, melted the middle of the stack at 5000 K, held it at 3200 K for 4.5 ps, cooled it to 1400 K in 9 ps and then to 100 K, and relaxed it. r²SCAN at 500 eV (PAW, Γ point, dipole correction) then relaxed it for up to 12 steps, towards 0.12 eV/Å. Atoms tagged 0 stayed where the potentials put them, and those tagged 2 moved as one body. The undoped stacks' and crystalline oxides' values were calculated beforehand in the DFT code, with the same PAW files. A threshold shift is the vacuum step of a blank, which is the same stack with a layer of HfO₂, less this stack's.", "check_against_measurements": "This method missed its check: for six elements, differences between mean shifts were 0.32 V off, where 0.25 was allowed and predicting no change gives 0.44. That supports a large change's direction, and not its size. The other quantities are unchecked. No measured shift was compared for Ce.", "limits": "There is no silicon channel, gate metal or fixed charge, and the layer was put at the interface by hand. The potentials have no explicit long-range electrostatics. PET-MAD's energies favour large dipoles more than r²SCAN's do, so it probably exaggerates differences between layers. The slab's free faces can set its gap. The melt's height is fixed by an assumed volume for each oxide, which the added thickness mostly repeats.", "note": "This is one small glass. Its step scatters from glass to glass by 0.6 to 1.2 V, depending on the layer, so only the mean of many is a prediction. A state's shares are as the DFT code divides it among the atoms, and another division would give other shares.", "zero_of_the_shifts": "The blank only adds HfO₂ to HfO₂, which should shift nothing, yet its vacuum step lies 0.26 ± 0.05 V from that of the stack with no layer, for an unknown cause. So the zero of these shifts is unsure by about that much, and those from the blank were mostly more negative than the measured ones.", "threshold_shift_of_all_cells_V": {"mean": -0.373, "standard_error": 0.055, "cells": 120, "mean_from_the_stack_with_no_layer": -0.098}, "r2SCAN": {"vacuum_step_hafnia_less_silica_eV": -1.024, "slab_gap_eV": 0.927, "highest_filled_state_shares": {"Si": 0.0, "O": 0.94, "Hf": 0.04, "Ce": 0.02, "Ta": 0.0}, "lowest_empty_state_shares": {"Si": 0.0, "O": 0.04, "Hf": 0.0, "Ce": 0.96, "Ta": 0.0}, "threshold_shift_V": -1.118, "largest_force_left_eV_per_angstrom": 0.09, "dopants": {"Ce": {"effective_coordination_number": 4.02, "oxygen_bond_angstrom": 2.153, "share_of_its_oxygens_on_Si": 0.5, "share_of_its_oxygens_on_Hf": 0.46}, "Ta": {"effective_coordination_number": 5.02, "oxygen_bond_angstrom": 1.933, "share_of_its_oxygens_on_Si": 0.36, "share_of_its_oxygens_on_Hf": 0.55}}, "Si_O_Si_bridges": 38, "oxygens_on_one_Si": 20, "O_O_bonds": 0}, "structure_from_the_learned_potentials": {"cell_angstrom": [10.5, 10.5, 30.0], "elements": "Si Si O O O Si O Si Si O O Si O O Si O O O O O O Si O O Si Si Si Si O O O Si O O O O Si O Si O O O O O Si O O O Si O O Si O Si O O Si O O O Si O Si O O O O O Si O Si O Hf O Hf O O O O O O O O O Hf Hf Hf Hf O O O O O O O Hf Hf Hf O O O O O Hf Hf O O O O Hf O Hf O O O Hf O Hf Hf O Hf O O Hf O O O O Hf Hf Hf O Hf O O O O O Hf O Hf O O O O O Ce O O O Ta Ce Ce O Ta Ce O O O O Ce O O Ce O O O O O", "tags": "1101001110111000010010110100001001100010000000110111110001011111001110111111111111212121212221121122212222212222121221221212122121211121211112221111111111111111111111111", "positions_angstrom": [[2.131, 8.246, 13.385], [5.795, 7.562, 9.805], [6.332, 1.3, 5.431], [6.761, 3.168, 11.358], [5.314, 8.679, 8.639], [4.929, 1.329, 6.285], [4.084, 2.165, 11.521], [8.248, 3.402, 10.704], [2.85, 1.238, 15.166], [9.841, 3.925, 7.159], [1.248, 8.239, 10.27], [7.822, 1.479, 14.398], [0.675, 0.452, 10.48], [1.359, 10.039, 5.678], [8.41, 9.022, 7.626], [3.289, 8.158, 5.858], [5.456, 6.79, 6.655], [9.314, 2.157, 10.84], [3.045, 9.826, 7.871], [9.927, 9.384, 7.197], [4.537, 6.601, 10.249], [8.284, 3.799, 7.62], [1.489, 2.72, 11.666], [3.938, 2.285, 15.801], [10.483, 0.13, 6.323], [7.363, 3.508, 17.63], [7.74, 1.018, 6.206], [6.879, 6.454, 7.349], [4.402, 2.863, 6.365], [0.426, 1.409, 7.193], [9.77, 9.097, 11.776], [3.821, 6.833, 6.638], [3.861, 0.31, 5.595], [10.091, 6.35, 11.041], [0.903, 6.584, 16.502], [8.003, 7.577, 7.021], [0.567, 2.962, 7.585], [3.082, 6.84, 8.116], [0.486, 2.076, 10.567], [7.867, 2.301, 7.192], [8.279, 9.181, 9.218], [9.19, 0.723, 5.452], [6.716, 6.516, 8.968], [3.444, 5.372, 6.011], [4.472, 10.071, 8.644], [1.948, 3.514, 7.01], [6.637, 0.645, 15.19], [1.866, 9.536, 12.418], [2.856, 9.693, 6.241], [4.527, 0.233, 18.382], [8.624, 4.4, 11.998], [3.441, 5.834, 9.314], [6.615, 8.105, 11.119], [7.126, 3.978, 12.75], [8.104, 3.951, 9.212], [0.556, 2.949, 9.203], [3.469, 4.04, 6.961], [7.476, 10.416, 18.818], [7.447, 10.14, 6.988], [8.104, 0.595, 13.076], [1.155, 6.751, 10.981], [5.209, 10.453, 12.531], [2.907, 2.651, 12.548], [1.756, 6.935, 12.501], [3.98, 4.497, 8.466], [5.157, 0.792, 7.819], [4.037, 2.671, 18.798], [3.996, 10.452, 10.139], [4.899, 0.809, 11.185], [7.414, 4.981, 6.924], [0.77, 9.484, 11.209], [9.149, 1.864, 15.262], [5.802, 9.295, 19.105], [3.703, 5.107, 19.505], [7.686, 1.287, 20.429], [3.579, 8.078, 14.088], [7.322, 7.749, 18.616], [7.108, 2.592, 18.955], [6.545, 5.385, 13.17], [9.224, 7.856, 20.928], [5.804, 8.052, 20.835], [9.733, 0.803, 17.684], [2.283, 9.593, 24.56], [2.224, 7.513, 20.845], [2.281, 2.909, 23.034], [7.058, 7.458, 16.483], [5.78, 8.158, 23.04], [0.399, 6.657, 20.43], [4.031, 6.755, 22.554], [5.909, 5.565, 20.69], [9.282, 9.59, 24.565], [7.531, 9.277, 22.747], [2.28, 1.533, 24.507], [1.563, 9.304, 17.491], [3.386, 4.756, 16.787], [4.033, 0.244, 24.132], [3.918, 1.247, 20.357], [10.096, 5.405, 17.761], [2.282, 6.784, 24.51], [0.531, 9.277, 22.744], [0.534, 6.756, 22.553], [2.31, 2.753, 20.916], [0.531, 4.027, 22.742], [5.781, 2.91, 23.035], [7.532, 0.243, 24.133], [2.279, 4.342, 24.561], [7.53, 6.757, 22.554], [2.668, 1.414, 13.592], [4.03, 1.506, 22.55], [7.532, 5.493, 24.133], [0.534, 1.505, 22.549], [9.282, 2.909, 23.034], [9.088, 5.512, 19.696], [5.783, 4.338, 24.564], [5.701, 2.715, 20.99], [4.031, 5.493, 24.135], [7.533, 1.505, 22.55], [5.293, 1.026, 16.704], [0.532, 5.493, 24.132], [9.282, 6.78, 24.507], [0.666, 1.523, 20.424], [4.032, 4.027, 22.746], [1.1, 5.167, 19.238], [9.282, 8.159, 23.038], [9.527, 0.153, 20.371], [4.035, 9.28, 22.743], [9.282, 1.529, 24.503], [1.028, 2.305, 18.568], [2.283, 8.16, 23.037], [2.387, 3.878, 18.36], [0.532, 0.244, 24.13], [9.008, 8.774, 16.375], [4.096, 6.827, 20.41], [9.28, 2.575, 20.921], [5.781, 9.587, 24.568], [1.415, 1.379, 15.867], [9.282, 4.34, 24.562], [2.227, 0.234, 20.342], [5.454, 4.013, 19.531], [5.725, 0.205, 20.619], [7.593, 6.65, 20.351], [5.783, 1.527, 24.502], [7.532, 4.027, 22.744], [5.779, 6.778, 24.509], [7.15, 2.936, 13.967], [6.332, 0.862, 10.399], [7.992, 10.252, 11.063], [4.197, 7.919, 18.722], [8.943, 3.613, 17.339], [9.644, 6.729, 13.904], [10.422, 2.188, 16.722], [4.639, 4.557, 15.228], [8.396, 6.82, 12.271], [10.467, 7.458, 18.667], [10.161, 7.55, 15.506], [9.447, 9.388, 18.612], [7.183, 8.011, 14.43], [5.496, 6.395, 15.887], [3.745, 10.411, 15.585], [0.803, 3.989, 16.844], [2.946, 8.304, 16.813], [6.695, 4.91, 18.115], [6.32, 2.87, 16.566], [5.514, 9.203, 14.194], [1.14, 8.499, 14.677], [3.395, 3.924, 13.41], [5.832, 9.135, 16.719], [2.092, 5.658, 10.199], [8.783, 6.256, 16.436]]}, "structure_after_r2SCAN": {"cell_angstrom": [10.5, 10.5, 30.0], "elements": "Si Si O O O Si O Si Si O O Si O O Si O O O O O O Si O O Si Si Si Si O O O Si O O O O Si O Si O O O O O Si O O O Si O O Si O Si O O Si O O O Si O Si O O O O O Si O Si O Hf O Hf O O O O O O O O O Hf Hf Hf Hf O O O O O O O Hf Hf Hf O O O O O Hf Hf O O O O Hf O Hf O O O Hf O Hf Hf O Hf O O Hf O O O O Hf Hf Hf O Hf O O O O O Hf O Hf O O O O O Ce O O O Ta Ce Ce O Ta Ce O O O O Ce O O Ce O O O O O", "tags": "1101001110111000010010110100001001100010000000110111110001011111001110111111111111212121212221121122212222212222121221221212122121211121211112221111111111111111111111111", "positions_angstrom": [[1.906, 8.142, 13.349], [5.755, 7.549, 9.785], [6.332, 1.3, 5.431], [6.694, 3.134, 11.259], [5.314, 8.679, 8.639], [4.929, 1.329, 6.285], [3.956, 2.13, 11.505], [8.211, 3.344, 10.679], [2.522, 1.106, 15.086], [9.841, 3.925, 7.159], [1.112, 8.179, 10.202], [7.447, 1.427, 14.334], [0.605, 0.396, 10.434], [1.359, 10.039, 5.678], [8.41, 9.022, 7.626], [3.289, 8.158, 5.858], [5.456, 6.79, 6.655], [9.243, 2.072, 10.762], [3.045, 9.826, 7.871], [9.927, 9.384, 7.197], [4.505, 6.589, 10.245], [8.284, 3.799, 7.62], [1.348, 2.69, 11.651], [3.581, 2.128, 15.799], [10.483, 0.13, 6.323], [7.04, 3.342, 17.53], [7.74, 1.018, 6.206], [6.879, 6.454, 7.349], [4.402, 2.863, 6.365], [0.426, 1.409, 7.193], [9.66, 9.057, 11.742], [3.821, 6.833, 6.638], [3.861, 0.31, 5.595], [9.962, 6.251, 10.883], [0.63, 6.441, 16.375], [8.003, 7.577, 7.021], [0.567, 2.962, 7.585], [3.082, 6.84, 8.116], [0.416, 2.018, 10.52], [7.867, 2.301, 7.192], [8.279, 9.181, 9.218], [9.19, 0.723, 5.452], [6.716, 6.516, 8.968], [3.444, 5.372, 6.011], [4.472, 10.071, 8.644], [1.948, 3.514, 7.01], [6.266, 0.556, 15.082], [1.745, 9.439, 12.371], [2.856, 9.693, 6.241], [4.035, -0.114, 18.225], [8.59, 4.267, 12.018], [3.411, 5.82, 9.307], [6.552, 8.11, 11.102], [7.022, 3.942, 12.656], [8.104, 3.951, 9.212], [0.556, 2.949, 9.203], [3.469, 4.04, 6.961], [7.043, 10.255, 18.641], [7.447, 10.14, 6.988], [7.814, 0.582, 13.013], [1.022, 6.68, 10.889], [4.957, 10.388, 12.539], [2.755, 2.581, 12.516], [1.532, 6.848, 12.441], [3.98, 4.497, 8.466], [5.157, 0.792, 7.819], [3.726, 2.397, 18.627], [3.888, 10.412, 10.112], [4.751, 0.754, 11.193], [7.414, 4.981, 6.924], [0.657, 9.42, 11.156], [8.785, 1.769, 15.182], [5.429, 9.068, 18.985], [3.326, 4.832, 19.465], [7.3, 1.074, 20.292], [3.325, 7.933, 14.086], [6.97, 7.566, 18.478], [6.787, 2.436, 18.852], [6.51, 5.419, 12.905], [8.838, 7.636, 20.782], [5.422, 7.819, 20.686], [9.339, 0.675, 17.601], [1.891, 9.352, 24.414], [1.853, 7.295, 20.689], [1.888, 2.668, 22.888], [6.798, 7.285, 16.368], [5.388, 7.917, 22.894], [0.027, 6.446, 20.299], [3.639, 6.514, 22.408], [5.547, 5.337, 20.549], [8.89, 9.348, 24.418], [7.138, 9.036, 22.601], [1.888, 1.292, 24.36], [1.025, 9.182, 17.37], [3.113, 4.594, 16.786], [3.641, 0.003, 23.985], [3.506, 1.008, 20.224], [9.799, 5.243, 17.621], [1.889, 6.542, 24.363], [0.139, 9.036, 22.598], [0.142, 6.515, 22.407], [1.934, 2.528, 20.737], [0.139, 3.786, 22.595], [5.389, 2.669, 22.888], [7.14, 0.002, 23.986], [1.886, 4.101, 24.414], [7.137, 6.516, 22.407], [2.461, 1.327, 13.513], [3.638, 1.265, 22.404], [7.139, 5.252, 23.987], [0.141, 1.264, 22.402], [8.889, 2.668, 22.888], [8.71, 5.319, 19.522], [5.39, 4.097, 24.417], [5.312, 2.467, 20.838], [3.638, 5.252, 23.989], [7.14, 1.264, 22.403], [4.942, 0.844, 16.664], [0.14, 5.252, 23.986], [8.889, 6.539, 24.361], [0.264, 1.316, 20.286], [3.639, 3.786, 22.6], [0.736, 4.944, 19.138], [8.889, 7.918, 22.892], [9.119, -0.067, 20.243], [3.642, 9.038, 22.597], [8.889, 1.288, 24.356], [0.682, 2.095, 18.428], [1.89, 7.918, 22.891], [2.045, 3.654, 18.287], [0.14, 0.003, 23.984], [8.696, 8.629, 16.282], [3.723, 6.581, 20.287], [8.888, 2.359, 20.766], [5.388, 9.346, 24.422], [1.05, 1.202, 15.712], [8.89, 4.099, 24.415], [1.802, 0.009, 20.196], [5.098, 3.788, 19.409], [5.31, -0.034, 20.466], [7.227, 6.435, 20.211], [5.39, 1.286, 24.355], [7.14, 3.786, 22.598], [5.386, 6.537, 24.363], [6.828, 2.93, 13.896], [6.191, 0.801, 10.426], [7.923, 10.279, 11.015], [3.831, 7.658, 18.57], [8.613, 3.474, 17.226], [9.449, 6.63, 13.792], [10.08, 2.03, 16.624], [4.388, 4.354, 15.267], [8.264, 6.744, 12.125], [10.119, 7.244, 18.528], [9.907, 7.445, 15.414], [9.086, 9.202, 18.469], [6.982, 7.918, 14.329], [5.285, 6.232, 15.698], [3.395, 10.265, 15.506], [0.506, 3.812, 16.733], [2.588, 8.346, 16.821], [6.31, 4.73, 17.957], [6.009, 2.672, 16.47], [5.269, 9.035, 14.108], [0.868, 8.422, 14.594], [3.236, 3.833, 13.404], [5.5, 8.966, 16.552], [2.038, 5.628, 10.152], [8.508, 6.115, 16.279]]}, "run_times": ["melt and quench of 2 cells with the learned potential PET-MAD, 64 runs (169 atoms): 2,068 to 5,326 s each on 4 vCPUs (AMD EPYC, Intel Xeon).", "r²SCAN relaxation, 127 runs (169 atoms): 461 to 5,617 s each on 16 vCPUs (AMD EPYC, Intel Xeon).", "HSE06 single point, 4 runs (169 atoms): 771 to 1,297 s each on 16 vCPUs (AMD EPYC, Intel Xeon)."]}